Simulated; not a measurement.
{"formula": "C10H8Hg2N6S4", "space_group": "C2/c", "property": "band gap under pressure", "method": {"name": "r²SCAN+rVV10, from cells of slightly less and more volume with the shape and atoms relaxed, at 0 K", "program": "dft", "known_error": "In our tests of r²SCAN on nine mostly stiff crystals without moments, the gap's dE/d ln V was on average 1.0 eV from the measured one and its dE/dP 7 meV per GPa, though a soft crystal's error per GPa can be many times that."}, "notes": ["Its molecules, chains or layers are only weakly bound to one another, so the modulus, and any slope per GPa, is rough.", "The slopes leave out spin–orbit coupling, which can change them.", "The remaining notes are on the crystal's structure and ground state.", "The gap in r²SCAN+rVV10 is typically 20 to 30% too narrow, by our tests."], "caution": "Some of these results are doubtful; see the notes after them.", "structure": {"cell": {"a": 15.035, "b": 10.894, "c": 11.133, "beta": 114.55}, "sites": [["Hg", "8f", 0.2395, 0.0893, 0.1021], ["C", "8f", 0.0598, 0.1637, 0.4542], ["C", "8f", 0.1259, 0.4676, 0.1249], ["C", "8f", 0.1342, 0.0519, 0.7999], ["C", "8f", 0.1596, 0.2077, 0.4801], ["C", "8f", 0.1745, 0.3234, 0.4384], ["N", "8f", 0.1356, 0.3835, 0.0664], ["N", "8f", 0.143, 0.0245, 0.2322], ["N", "8f", 0.2374, 0.1353, 0.5425], ["H", "8f", 0.0104, 0.2403, 0.4433], ["H", "8f", 0.0296, 0.1107, 0.3628], ["H", "8f", 0.0608, 0.1041, 0.5333], ["H", "8f", 0.113, 0.3845, 0.3883], ["S", "8f", 0.1069, 0.4117, 0.7026], ["S", "8f", 0.116, 0.1602, 0.8919]], "relaxed_in": "r²SCAN+rVV10", "starting_structure": "a measured one from the Crystallography Open Database"}, "values": {"gap_slope_with_pressure_meV_per_GPa": -56.3, "gap_slope_with_log_volume_eV": 0.81, "least_direct_gap_slope_with_log_volume_eV": 0.81, "hydrostatic_bulk_modulus_GPa": 14.4}, "ground_state": {"method": "r²SCAN+rVV10", "program": "dft", "energy_above_hull_meV_per_atom": 285, "band_gap_eV": 3.04, "band_gap_with_spin_orbit_eV": 3.04, "magnetic_order": "none"}, "notes_on_the_results": {"notes": ["With 2% less and more volume (steps of 0.02 in ln V), and the shape and atoms relaxed, the pressure changes by +0.32 and −0.26 GPa, which is a bulk modulus of 14.4 GPa. Each 1% of volume changes a by 0.35%, b by 0.38% and c by 0.18%, and the angles too.", "The r²SCAN+rVV10 gap changes by −17 meV when squeezed and by +16 meV when stretched, so dE/d ln V is 0.81 eV and dE/dP is −56.3 meV per GPa.", "The gap stays direct, so the least direct gap has nearly the same slope.", "Its elastic constants didn't settle whether the structure is mechanically stable, and these results are for it with its symmetry kept.", "A slope of under 1 eV in the volume is within the method's error, so even its sign is unsure."]}, "run_times": {"this_property": ["r²SCAN+rVV10 relaxation in a fixed cell, 9 runs (60 atoms, 48 k-points): from 32 s (1 step) to 5.2 min (9 steps) on 16 vCPUs (Intel Xeon), summing to 24 min.", "r²SCAN+rVV10 single point with band energies, 3 runs (60 atoms, 16 k-points): from 36 s to 52 s (both of those: bands at 36 k-points) on 16 vCPUs (Intel Xeon), summing to 2.2 min.", "Together these used 6.9 vCPU-hours."]}}